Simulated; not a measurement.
{"formula": "LiAgSO4", "space_group": "I-4", "property": "refractive index and optical absorption", "method": {"name": "r²SCAN by independent particles, moved to HSE06's gap, without excitons, local fields, phonons or spin–orbit coupling", "program": "dft", "known_error": "In our tests on 54 crystals with direct gaps over 1.2 eV, it missed the refractive index measured below the gap by 3% on average, while Abbe numbers were about a quarter too high, and absorption near the edge was often only half the measured."}, "notes": ["The remaining notes are on the crystal's structure and ground state.", "r²SCAN puts Cu's and Ag's filled d levels too high, so such a compound's gap is typically 0.8 to 1.5 eV too narrow, and can close."], "values": {"refractive_index_at_long_wavelengths": 1.59, "electronic_permittivity": 2.54, "refractive_index_at_589_nm": 1.61, "refractive_index_at_589_nm_by_polarisation": {"across c": 1.61, "along c": 1.6}, "birefringence_at_long_wavelengths": 0.002, "birefringence_at_589_nm": 0.002, "abbe_number": 68, "onset_of_direct_absorption_at_1_per_μm_eV": 5.58, "onset_above_band_gap_eV": 0.9, "onset_of_direct_absorption_at_10_per_μm_eV": 8.49, "direct_absorption_at_589_nm_per_μm": 0, "efficiency_of_an_ideal_solar_cell_0.5_μm_thick_by_direct_absorption_percent": 0.0}, "structure": {"cell": {"a": 5.1, "c": 7.489}, "sites": [["Li", "2a", 0, 0, 0], ["Ag", "2b", 0, 0, 0.5], ["S", "2c", 0, 0.5, 0.25], ["O", "8g", 0.1286, 0.2982, 0.1373]], "relaxed_in": "r²SCAN", "starting_structure": "a calculated one from the Alexandria database"}, "ground_state": {"method": "r²SCAN", "program": "dft", "energy_above_hull_meV_per_atom": 20, "magnetic_order": "none"}, "notes_on_the_results": {"notes": ["Every transition is moved up by 1.50 eV, which makes the least direct gap 5.28 eV, as in HSE06. The band gap in HSE06 is 4.68 eV, and without phonons nothing is absorbed between the two.", "The transition across r²SCAN's least direct gap, at Γ, is weak: its Kane energy 2|p|²/m is 0.08 eV, as a mean over polarisations (0.00 across c and 0.23 along c). The first transition at that point whose mean Kane energy is 1 eV or more lies 2.78 eV higher.", "Some polarisation reaches 1 per μm at 5.38 eV, and at 5.63 eV all of them do, a spread of 0.25 eV. By axis, it is first reached at 5.63 eV across c and 5.38 eV along c.", "Up to 12 eV, the mean ε₂, smoothed by 0.1 eV, has peaks of 0.32 at 7.3 eV and 3.1 at 10.7 eV.", "The onsets share the error of HSE06's gap. In our tests on crystals other than halides to which it gave 4 to 6 eV, HSE06 missed 14 measured band gaps by 0.4 eV on average, nearly always too narrow, and 28 edges of absorption by as much, either way."]}, "run_times": {"this_property": ["HSE06 single point (7 atoms, 4×4×4 k-mesh): 6 s on 16 vCPUs (Intel Xeon).", "r²SCAN single point with independent-particle optics (7 atoms, 6×6×6 k-mesh, 48 bands, k·p interpolation between the k-points): 30 s on 4 vCPUs (Intel Xeon).", "r²SCAN single point with independent-particle optics (7 atoms, 6×6×6 k-mesh, 1 k-point for the optics, 13 empty bands): 13 s on 4 vCPUs (Intel Xeon).", "Together these used 4.5 vCPU-minutes."]}}